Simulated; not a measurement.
{"formula": "MgMn2(BO3)2", "space_group": "R-3", "property": "magnetic ordering temperature, exchange couplings and magnons", "method": {"name": "r²SCAN+U (U = 1.7 eV on Mn) fit to collinear orders' energies, with a classical Monte Carlo", "program": "The DFT code and UppASD 6.0.2", "known_error": "On oxides and fluorides with a U it was mostly too low, and came within a quarter of the measured ordering temperature for 7 of 9 in our first test but only 1 of 11 in a second, where it gave 0.1 to 2 times the measured one, and it was far too high for a ferromagnetic iodide."}, "notes": ["The couplings are from the energies of collinear orders, with the relaxed crystal held. 13 runs were made, in cells of up to 22 atoms. The k-meshes have 40 to 98 points.", "The Curie–Weiss temperature is much rougher than an ordering temperature, and can have the wrong sign where couplings compete.", "A coupling's neighbours are the number of such pairs that an atom of its first site has, on average.", "With the same couplings, quantum spins S would have mean-field and Curie–Weiss temperatures (S + 1)/S times as large as these classical ones.", "With a U the couplings and magnons may still be too strong. Classical spins order too low, which can hide that in the temperature.", "The remaining notes are on the crystal's structure and ground state.", "In our tests on oxides of divalent Mn or Ni, the gap in r²SCAN with a U was mostly too narrow, by up to 1.8 eV.", "r²SCAN+U can choose the wrong magnetic order, or give one to a crystal that really has none."], "caution": "Some of these results are doubtful; see the notes after them.", "structure": {"cell": {"a": 4.861, "c": 15.802}, "sites": [["Mg", "3a", 0, 0, 0], ["Mn", "6c", 0, 0, 0.1933], ["B", "6c", 0, 0, 0.4146], ["O", "18f", 0.0303, 0.4054, 0.2499]], "relaxed_in": "r²SCAN+U (U = 1.7 eV on Mn)", "starting_structure": "a calculated one from the Alexandria database"}, "values": {"neel_temperature_K": 104, "mean_field_temperature_K": 280, "curie_weiss_temperature_K": -302, "model_keeps_the_order": true, "magnon_bandwidth_meV": 28, "fastest_magnon_speed_km_per_s": 9.3, "mean_spins_with_what_they_induce_μB": {"Mn": 5.0}, "chief_couplings": [{"pair": "Mn–Mn", "distance_Å": 2.93, "neighbours": 3, "spins": "opposed", "J_meV": -23.7}, {"pair": "Mn–Mn", "distance_Å": 4.86, "neighbours": 6, "spins": "parallel", "J_meV": -0.4}, {"pair": "Mn–Mn", "distance_Å": 5.24, "neighbours": 3, "spins": "opposed", "J_meV": -0.11}, {"pair": "Mn–Mn", "distance_Å": 5.68, "neighbours": 3, "spins": "opposed", "J_meV": -1.2}, {"pair": "Mn–Mn", "distance_Å": 5.97, "neighbours": 6, "spins": "parallel", "J_meV": -0.07}, {"pair": "Mn–Mn", "distance_Å": 6.11, "neighbours": 1, "spins": "opposed", "J_meV": -0.05}]}, "ground_state": {"method": "r²SCAN+U", "program": "dft", "energy_above_hull_meV_per_atom": 8, "magnetic_order": "antiferromagnetic"}, "notes_on_the_results": {"notes": ["They are fitted to E = −Σ J e·e over pairs of unit vectors, so a positive J favours parallel spins. There are 6 couplings, out to 6.1 Å, which take in those of longer bonds. The fit misses the energies by 0.00 meV per spin, where those energies span 75 meV per spin.", "All of one atom's couplings add up to: Mn +72.4 meV. In such a sum each counts as positive where it favours this order. In the model, parallel spins lie 75 meV per spin above this order, with the structure held.", "This order isn't quite stable in the model, but cooling it in UppASD finds nothing that is lower by a thousandth of its energy.", "In one direction its order has next to no stiffness, since its layers or chains are hardly coupled or since couplings cancel, and a lone layer or chain of such spins never quite orders. So the Monte Carlo's figure is only an estimate: the temperature at which the order spreads across the finite sample that was simulated, or across one of its layers. Whether and where the real crystal orders would depend on its anisotropy and on quantum fluctuations, which are left out.", "The magnons are from linear spin-wave theory without anisotropy. The long waves' speed in the slowest direction couldn't be settled.", "The remaining notes are on the crystal's structure and ground state.", "The crystal's relaxation moved far from the starting structure.", "The crystal's relaxation began in space group P-1 with 11 atoms in the primitive cell, and ended within 0.03 Å of the higher symmetry of space group R-3."]}, "run_times": {"this_property": ["r²SCAN+U single point, 6 runs (spin-polarised): from 9 s to 16 s (both of those: 22 atoms, 49 k-points) on 4 vCPUs (AMD EPYC), summing to 66 s.", "r²SCAN+U single point, 7 runs (22 atoms, spin-polarised): from 7 s (48 k-points) to 15 s (40 k-points) on 16 vCPUs (AMD EPYC), summing to 62 s.", "UppASD, classical Heisenberg Monte Carlo temperature scan with the model's ground state and spin waves (2 spins and 22 couplings per cell, supercells of some thousands of spins): 51 s on 16 vCPUs (AMD EPYC).", "Together these used 35 vCPU-minutes."]}}